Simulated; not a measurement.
{"formula": "ScZn2", "space_group": "P-62m", "property": "Bader charges", "method": {"name": "r²SCAN, with Bader's analysis of the density", "program": "our DFT code", "known_error": "In our tests on over 100 crystals, our DFT code's and VASP's mean charges of an element differed by 0.01 e in the median, and by about 0.3 e at most, in perchlorates, where our DFT code's match a calculation with all the electrons."}, "notes": ["Sites are numbered by element in the order of the structure's list, and are given only where an element's atoms differ by 0.05 e or more.", "A Bader charge is not an oxidation state: in a salt it's usually smaller, and in an alloy it also counts how the atoms share the space.", "Our own script averages the atoms' charges, and gives any maximum of the density on a bond between two like atoms of a non-metal or metalloid to those atoms.", "Electrons between the atoms, as in an electride, count as an atom's unless the density has a maximum there."], "structure": {"cell": {"a": 7.023, "c": 3.577}, "sites": [["Sc", "3f", 0.4068, 0, 0], ["Zn", "1a", 0, 0, 0], ["Zn", "2d", "1/3", "2/3", 0.5], ["Zn", "3g", 0.7377, 0, 0.5]], "relaxed_in": "r²SCAN", "starting_structure": "a calculated one from the Alexandria database"}, "values": {"mean_charges_e": {"Sc": 1.52, "Zn": -0.76}, "charges_of_unlike_sites_e": {"Zn1": -0.61, "Zn2": -1.19, "Zn3": -0.52}, "mean_basin_volumes_Å3": {"Sc": 11.9, "Zn": 19.5}}, "ground_state": {"method": "r²SCAN", "program": "our DFT code", "energy_above_hull_meV_per_atom": 19, "magnetic_order": "none"}, "notes_on_the_results": {"notes": ["The remaining notes are on the crystal's structure and ground state.", "The crystal lies 19 meV per atom above another structure of this formula, one built by analogy with a form of LuZn₂, in space group P6/mmm."]}, "run_times": {"this_property": ["Our DFT code, r²SCAN single point with Bader charges (9 atoms, 686 k-points): 18 s on 4 vCPUs (AMD EPYC)."]}}